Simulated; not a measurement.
{"fragment": "I", "formula": "I", "face": "θ-CuAl₂(001)", "about": "Part of a network of reactions for the thermal atomic layer deposition of CuAl2 on itself. The slab was cut from the crystal at rev-vdW-DF2's lattice (a = 6.044, c = 4.870 Å), and is 7.1 Å thick, with its lowest 55% of atoms held and Al outermost. In rev-vdW-DF2 it had the lowest surface energy of 29 endings of 9 low-index faces that aren't polar, each in its smallest cell, at chemical potentials midway between those of the film's equilibria with its two neighbouring solids. In rev-vdW-DF2's tests of this slab with Cl, CO and an adatom, a finer k-mesh than the energies' moved an energy of adsorption by up to 0.07 eV (5.8%), a wider cell (where the site was the same) by 0.02 eV (1.8%), and more held layers by 0.10 eV (8.0%), where the percentages are of those energies' mean size. The film is taken to be this form of the crystal, though it may grow in another, or be amorphous.", "method": "Plane-wave PAW DFT. rev-vdW-DF2 made the structures and vibrations, from starts that learned potentials proposed, and r²SCAN+rVV10, optB88-vdW and RPBE are single points on those structures. optB88-vdW is close kin to rev-vdW-DF2, so their agreement shows little, and RPBE has no dispersion, so it binds large fragments too weakly. A star marks what is adsorbed. Each fragment is alone in its cell on a clean face, where a film that grows is crowded and rough. Energies are electronic, with no zero-point energy unless they say so. The slab is Al64Cu24, with its lowest 48 atoms held, in a cell of 1.46 nm² by 22.5 Å, with a dipole correction. Its k-mesh is 3×3 for structures and 3×3 for energies, which are extrapolated from a Gaussian smearing of 0.2 eV. Each energy had a search for lower electronic states. rev-vdW-DF2's also tested for a magnet, and the other methods have spin only where it found one. Free molecules and solids were relaxed in rev-vdW-DF2 too, in cells and meshes of their own, and each method has one cutoff for them and the slab. Atoms count as bonded within 1.22 times the sum of their covalent radii plus 0.1 Å, and hollows of different stacking aren't told apart. Wavenumbers are with the slab held still, so by the reduced mass the stretch of a bond to one of its atoms is too low, by up to about half where that atom is much the lighter.", "search": "The learned potential PET-MAD relaxed 32 starts, which were made by docking it at random sites. Another learned potential relaxed 48 more starts. DFT relaxed 3 of the proposed structures.", "known_errors": ["Against 9 binding energies of H, O and small molecules on Ru, Rh and Ir, derived from measurements, the mean absolute error was 0.33 eV (29% of the mean size) in rev-vdW-DF2, 0.49 (43%) in r²SCAN+rVV10, 0.33 (29%) in optB88-vdW and 0.29 (25%) in RPBE. In rev-vdW-DF2, all of them were too strong. RPBE's error is mostly that of NH₃ and two alkanes, which it binds too weakly or not at all. In rev-vdW-DF2, 7 differences between them of over 0.2 eV (0.61 on average) were 25% off, and 100% had the right sign. So rev-vdW-DF2 missed our pass mark (0.2 eV and 25%, with differences under 50% off and 85% right in sign). Trends between faces are barely tested. No measured case had a halogen, a precursor or a large ligand, or was on Mo or a compound.", "A random 75 early fragments were searched again, about three times as hard and from another seed. In rev-vdW-DF2 that found a state over 0.1 eV lower (3% of a mean formation energy) in 6 of them, by at most 0.8 eV. The larger ones among them had had about 50 to 65 starts on PET-MAD, where later ones have 112."], "adsorption_energy_eV": {"reaction": "I(g) → I*", "unpaired_electrons_in_the_gas": 1, "rev-vdW-DF2": -2.84, "r²SCAN+rVV10": -2.98, "optB88-vdW": -2.83, "RPBE": -2.38, "range": "0.60 eV, 22% of their mean size (0.15 eV without RPBE)", "signs": "agree"}, "formation_energy_eV": {"reaction": "HI(g) → I* + 0.5 H2(g)", "rev-vdW-DF2": -1.72, "r²SCAN+rVV10": -1.89, "optB88-vdW": -1.75, "RPBE": -1.35, "range": "0.54 eV, 32% of their mean size (0.17 eV without RPBE)", "signs": "agree"}, "desorption": {"about": "Whole, by detailed balance with an ideal gas, assuming that every collision sticks with no barrier, on 15 sites a nm². It may react sooner. The adsorbate's atoms vibrate harmonically on a rigid slab, with imaginary modes and those under 50 cm⁻¹ raised to that, which understates the entropy of what is loosely bound.", "°C": [200, 300, 400], "rev-vdW-DF2_zero_point_change_on_adsorbing_eV": 0.01, "free_energy_of_adsorption_at_10_Pa_eV": {"rev-vdW-DF2": [-1.87, -1.66, -1.46], "r²SCAN+rVV10": [-2.0, -1.8, -1.6], "optB88-vdW": [-1.85, -1.65, -1.45], "RPBE": [-1.41, -1.21, -1.0]}, "log10_rate_constant_per_s": {"rev-vdW-DF2": [-16.0, -10.8, -7.2], "r²SCAN+rVV10": [-17.5, -12.0, -8.2], "optB88-vdW": [-15.9, -10.7, -7.1], "RPBE": [-11.1, -6.8, -3.7], "range": [6.4, 5.2, 4.5], "range_without_RPBE": [1.6, 1.3, 1.1]}}, "in_rev-vdW-DF2": {"bonded": "I to 2 Al", "bonds_to_the_slab_Å": {"I1–Al(s)": [2.79, 2.79]}, "bader_charge_e": -0.72, "work_function_eV": {"clean": 4.06, "with_it": 4.08}, "largest_move_of_a_slab_atom_Å": 0.21, "wavenumbers_cm-1": "31 44 99", "poses_and_their_eV_above_it_on_the_structures_mesh": [["I to 1 Al", -0.02], ["I to 2 Al", 0.0]], "structure_Å": "I1 0.00 0.00 2.31; Al(s) 1.07 -1.08 -0.04; Al(s) -1.07 1.07 -0.04"}, "run_times": ["a search for a fragment's poses with the learned potential PET-MAD (89 atoms): 42 s on 16 vCPUs (AMD EPYC).", "relaxations with a learned potential, and not DFT (89 atoms): 5 s on one shared H100.", "rev-vdW-DF2 relaxation of a slab, 4 runs (88 to 89 atoms): 45 to 151 s each on 16 vCPUs (AMD EPYC).", "rev-vdW-DF2 single point on a slab, with a search for lower electronic states, 4 runs (88 to 89 atoms): 23 to 292 s each on 16 vCPUs (AMD EPYC).", "r²SCAN+rVV10 single point on a slab, with a search for lower electronic states, 2 runs (88 to 89 atoms): 96 to 163 s each on 16 vCPUs (AMD EPYC).", "optB88-vdW single point on a slab, with a search for lower electronic states, 2 runs (88 to 89 atoms): 29 to 54 s each on 16 vCPUs (AMD EPYC).", "RPBE single point on a slab, with a search for lower electronic states, 2 runs (88 to 89 atoms): 28 to 41 s each on 16 vCPUs (AMD EPYC).", "rev-vdW-DF2 force constants of an adsorbate by finite differences in the DFT code (89 atoms): 189 s on 16 vCPUs (AMD EPYC)."]}